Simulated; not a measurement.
{"material": "amorphous Ge₁₀Sb₅Se₆₆Te₁₉", "family": "selector and phase-change alloys", "design": {"base": "Se", "second": "Te", "second_percent": 19, "third": "Sb", "third_percent": 5, "fourth": "Ge", "fourth_percent": 10}, "nominal_atomic_percent": {"Ge": 10.0, "Sb": 5.0, "Se": 66.0, "Te": 19.0}, "method": "A learned potential (a NEP) cooled 6 melts of about 100 atoms (starting temperature 1200 K) at 0.7 K/ps, under 0.3 GPa, and another, PET-MAD, annealed them. r²SCAN+rVV10 then relaxed each glass's atoms and volume at 0 K. The melts were cooled under a load, which was chosen to bring six trial glasses near their measured densities. So fast a quench leaves more disorder than a real glass has, and the composition may really crystallise or unmix. The cells were relaxed in r²SCAN+rVV10 at one k-point, without spin, first by VASP and then more tightly by our DFT code, which moved a cell's atoms by up to 0.78 Å. The density, the neighbours, the spectrum and HSE06's levels are our DFT code's, of the cells as it left them. The moduli, the formation energy and any dielectric constant are VASP's, of the cells as VASP had left them. A cell counts as relaxed if no force is over 0.15 eV/Å. A learned potential proposes how the ions follow a strain or a field, and directions in which it slides are pinned. That can leave one cell's modulus a fifth too high. The moduli are Voigt's averages, an upper bound. Neighbours are counted within 0.4 Å of the sum of their covalent radii but not across four-membered rings, and their means are over the atoms. The mean bond length averages each kind of bond's median. The formation energy is from the elements' crystals and molecules, whose runs had their own cutoff and k-meshes, with no correction. The electrons' responses are plain r²SCAN's. The spectrum is our DFT code's, of independent electrons on a 2×2×2 mesh, with the empty bands raised by HSE06's shift. Tauc's line is fitted where α is 100,000 to 400,000 per cm. The index is at 1550 nm, from that spectrum alone. The index leaves out the defects' absorption, below the Tauc gap or under 0.25 eV in r²SCAN. From that cut up to the foot of the range of Tauc's fit, or to 0.2 eV above the cut if that is higher, ε₂ is capped by a curve of Tauc's form, (1 − cut/E)², which is scaled to meet the spectrum there, so that ε₂ falls to zero with no step. That shape is a choice. The index's standard error holds the cut and the cap still. A nearly gapless cell's index can be a fifth from the others'. The gap between a cell's HSE06 levels is left out where its gap at Γ in r²SCAN+rVV10 is under 0.25 eV, as such a cell may have a lower state with spin. In plain r²SCAN the mean gap of the cells whose HSE06 gaps are given is 0.55 eV at Γ, but 0.45 eV on the spectrum's mesh, so a gap at Γ can overstate a cell's band gap.", "check_against_measurements": {"summary": "Against measurements on chalcogenide films and glasses, this method's mean error, and its root-mean-square error in a change, were: density 3% low and 4% (32 cases, and 1 with no value); Young's modulus 14% low and 20% (32 cases); index 7% high and 11% (18 cases); dielectric constant κ 4% high and 24% (8 cases, and 2 with no value); Tauc gap 22% low and 29% (27 cases). Over amorphous materials of all sorts, they were 1% high and 2% for 50 bond lengths, and 1% high and 13% for 53 coordination numbers. Between like materials the Tauc gap did no better than predicting no change. There were too few cases to judge dielectric constant κ. No formation energy or thermal conductivity was compared. The check didn't have the cap on the spectrum, or our DFT code's relaxation, spectra and levels, so the errors with those are untested.", "properties": {"density": {"bar": "met", "least_change_taken_as_resolved": "10%"}, "Young's modulus": {"bar": "missed, with an error in a change of 20%, against a bar of 13% and 44% for predicting no change", "least_change_taken_as_resolved": "22%"}, "refractive index": {"bar": "missed, with an error in a change of 11%, against a bar of 3.5% and 22% for predicting no change", "least_change_taken_as_resolved": "13%"}, "mean bond length": {"bar": "missed, with an error in a change of 2.7% among films, against a bar of 2% and 22% for predicting no change", "least_change_taken_as_resolved": "4%"}, "mean coordination number": {"bar": "missed, with an error in a change of 13% (15% among films), against a bar of 10% and 69% for predicting no change", "least_change_taken_as_resolved": "17%"}}, "failed": {"Tauc gap, between like materials": "an error in a change of 29%, against a bar of 9% and 24% for predicting no change"}}, "density_g_per_cm3": {"mean": 4.72, "standard_error": 0.012, "cells": 6}, "youngs_modulus_gpa": null, "refractive_index": {"mean": 3.041, "standard_error": 0.025, "cells": 6}, "static_dielectric_constant": {"mean": 14.089, "standard_error": 1.165, "cells": 2}, "tauc_gap_ev": {"mean": 1.121, "standard_error": 0.045, "cells": 6}, "mean_coordination": {"mean": 2.323, "standard_error": 0.02, "cells": 6}, "mean_bond_length_angstrom": {"mean": 2.491, "standard_error": 0.003, "cells": 6}, "formation_energy_ev_per_atom": {"mean": -0.032, "standard_error": 0.004, "cells": 6}, "reuss_lower_bound_on_youngs_modulus_gpa": null, "neighbours": {"Ge": {"Se": {"number": 3.933, "median_distance_angstrom": 2.382}, "Te": {"number": 0.067, "median_distance_angstrom": 2.623}}, "Sb": {"Se": {"number": 3.133, "median_distance_angstrom": 2.642}, "Te": {"number": 0.1, "median_distance_angstrom": 2.911}}, "Se": {"Ge": {"number": 0.596, "median_distance_angstrom": 2.382}, "Sb": {"number": 0.237, "median_distance_angstrom": 2.642}, "Se": {"number": 0.641, "median_distance_angstrom": 2.36}, "Te": {"number": 0.535, "median_distance_angstrom": 2.58}}, "Te": {"Ge": {"number": 0.035, "median_distance_angstrom": 2.623}, "Sb": {"number": 0.026, "median_distance_angstrom": 2.911}, "Se": {"number": 1.86, "median_distance_angstrom": 2.58}, "Te": {"number": 0.368, "median_distance_angstrom": 2.835}}}, "spectrum": {"note": "Near and below the gap it includes the defect states that so fast a quench leaves. There one cell's transition can dominate, and so coarse a mesh can exaggerate it. Points that those lowest transitions dominate are left out.", "photon_energy_ev": [0.1, 1.1, 1.6, 2.1, 2.6, 3.1, 3.6, 4.1], "epsilon_2": [0.0, 1.608, 2.624, 5.53, 8.176, 9.677, 9.882, 8.748]}, "each_cells_hse06_gap_between_levels_at_gamma_ev": [1.316, 0.825, 0.389, null, 0.596, 1.067], "hse06_shift_of_the_spectrum_ev": 0.419, "each_cells_refractive_index": [3.063, 3.017, 3.151, 3.022, 3.015, 2.974], "notes_on_the_results": {"why_null": "Values of youngs_modulus_gpa and reuss_lower_bound_on_youngs_modulus_gpa that aren't known to be sound are left out.", "remarks": ["Cell 3 gave no response to a field. As VASP had left it, its gap in r²SCAN is under 0.25 eV, which is too narrow for a finite field.", "Cell 4 gave no response to a field. As VASP had left it, its gap in r²SCAN is under 0.25 eV, which is too narrow for a finite field.", "HSE06's highest filled and lowest empty levels at Γ may be a defect's.", "HSE06's shift is how much further apart it puts the six levels on each side of the gap, on average, than r²SCAN does.", "Tauc's line is fitted to the cells' mean r²SCAN spectrum of independent electrons, raised by HSE06's shift, where α is 100,000 to 400,000 cm⁻¹.", "The cells that have a spectrum have a mean density of 4.720 g/cm³.", "The index depends on the place and the shape of its cut. With a linear ramp from 0.2 eV below the cut to 0.2 eV above it, in place of the cap, it would be 3.098."]}, "run_times": ["melt and quench on a learned NEP in LAMMPS, and an anneal on PET-MAD-S 1.6, 6 runs (98 to 102 atoms): 767 to 1,001 s each on 4 vCPUs (AMD EPYC).", "r²SCAN+rVV10 relaxation in our DFT code, 6 runs (98 to 102 atoms): 100 to 250 s each on 8 vCPUs (AMD EPYC).", "r²SCAN optical spectrum and HSE06 levels in our DFT code, 6 runs (98 to 102 atoms): 120 to 293 s each on 16 vCPUs (AMD EPYC, Intel Xeon)."]}